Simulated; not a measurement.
{"formula": "KHoBeF6", "space_group": "P2_1/m", "property": "orbital make-up of the electronic states", "method": {"name": "r²SCAN, with Löwdin's projections of the states", "program": "our DFT code", "known_error": "In our tests on 61 crystals, our DFT code and VASP agreed within 0.05 eV on a centre and 1 point on a share nine times in ten, but another choice of orbitals often changes a share by 10 to 60% of itself, and typically moves a centre by 0.1 eV, or by 0.3 for an early metal's d and 0.7 for a metal's p."}, "notes": ["Our DFT code projects the states on free atoms' orbitals, made orthogonal by Löwdin's method, and our own script averages over energy, so counts and shares are approximate.", "A shell's centre is the mean energy of the middle 80% of its filled states, over all its element's atoms, and its marks are the means around their 10% and 90% points. Its count includes its share of the bonds, so a formally empty shell has one too.", "What a shell has below the lowest energy that is counted, as in the 2s bands of N, O and F, is left out, so its count can be short.", "Energies are from the valence-band top, and states are counted down to −12 eV, or −17 for K 3p. A shell may have gaps between its marks, so its centre is a mean and needn't be a level. Weight in a distant band can pull a mark far out, and the centre too.", "The shares of the highest filled and the lowest empty state are means over any states that are degenerate with them. Those within 0.3 eV can differ, since a flatter band nearby can outweigh that state.", "The d shell of Ho is wide enough to take in part of the neighbours' states, so its weight in the filled states can be too high.", "The remaining notes are on the crystal's structure and ground state.", "Ho is calculated as trivalent, with its 4f electrons held in the core, so their moment and levels are left out. Its PAW file is pslibrary's, regenerated with an added f projector that was set by agreement with VASP.", "The gap in r²SCAN is usually too narrow, but the 4f levels that are left out, above all Pr's and Tb's, can really lie inside a wide gap, and make the real one narrower still."], "caution": "Some of these results are doubtful; see the notes after them.", "values": {"filled_shells": {"K 3p": {"electrons_per_atom": 6.0, "centre_eV": -9.17, "lower_mark_eV": -9.2, "upper_mark_eV": -9.1}, "Ho 5d": {"electrons_per_atom": 1.0, "centre_eV": -2.2, "lower_mark_eV": -3.4, "upper_mark_eV": -1.0}, "F 2p": {"electrons_per_atom": 5.6, "centre_eV": -1.37, "lower_mark_eV": -3.2, "upper_mark_eV": -0.3}}, "shares_within_0.3_eV_of_the_valence_band_top_percent": {"F 2p": 99, "the rest": 1}, "shares_within_0.3_eV_of_the_conduction_band_bottom_percent": {"Ho 5d": 19, "F 2p": 2, "the rest": 79}, "shares_of_the_highest_filled_state_percent": {"F 2p": 99}, "shares_of_the_lowest_empty_state_percent": {"Ho 5d": 13, "F 2p": 1, "the rest": 87}}, "structure": {"cell": {"a": 6.29, "b": 5.781, "c": 6.936, "beta": 112.89}, "sites": [["K", "2e", 0.0701, 0.25, 0.2078], ["Ho", "2e", 0.3867, 0.25, 0.8212], ["Be", "2e", 0.7668, 0.25, 0.5357], ["F", "2e", 0.5509, 0.25, 0.5856], ["F", "2e", 0.9878, 0.25, 0.7413], ["F", "4f", 0.2291, 0.5351, 0.5964], ["F", "4f", 0.3202, 0.5019, 0.0377]], "relaxed_in": "r²SCAN", "starting_structure": "a calculated one from the Materials Project"}, "ground_state": {"method": "r²SCAN", "program": "our DFT code", "energy_above_hull_meV_per_atom": 0, "magnetic_order_without_4f_moments": "none"}, "notes_on_the_results": {"notes": ["The highest energy at which K 3p holds most of the states is −9.11 eV, and the next band begins 5.20 eV above that.", "The rest of the states lies in shells that aren't named, such as most elements' outer s, or in no orbital, as between the atoms. At the conduction-band bottom it is so large that the named shells are a poor description. Most metals' empty p shells aren't projected on, so their neighbours' counts and shares take in part of that weight."]}, "run_times": {"this_property": ["Our DFT code, r²SCAN single point with density of states (18 atoms, 100 k-points, 900-point k-mesh for the density of states): 30 s on 16 vCPUs (AMD EPYC)."]}}